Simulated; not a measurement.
{"material": "amorphous La₃₈Nb₃₄Hf₂₈ oxide", "family": "amorphous high-κ oxides", "design": {"base": "Hf", "second": "La", "second_percent": 38, "third": "Nb", "third_percent": 34, "fourth": null, "fourth_percent": 0, "nitrogen": 0}, "nominal_atomic_percent": {"Hf": 9.4, "La": 12.75, "Nb": 11.41, "O": 66.44}, "method": "One cell of this glass, which learned potentials quenched from the melt and DFT then relaxed. One cell's values scatter about the glass's. Springs kept the hot anions from pairing. So fast a quench leaves more disorder than a real glass has, and the composition may really crystallise or unmix. VASP then calculated the cells in r²SCAN+rVV10 at one k-point, without spin. A learned potential proposes how the ions follow a strain or a field, and directions in which it slides are pinned. That can leave one cell's modulus a fifth too high. The moduli are Voigt's averages, an upper bound. Neighbours are counted within 1.32 times the cation's usual distance to its three nearest anions, and their means are over the cations. The mean bond length averages each kind of bond's median. The formation energy is from the elements' crystals and molecules, with no correction. The electrons' responses are plain r²SCAN's. The spectrum is of independent electrons on a finer mesh, with the empty bands raised by HSE06's shift. Tauc's line is fitted where α is 30,000 to 200,000 per cm, and no gap is given where it ends well below the cells' lowest transitions. The index is at 633 nm, from ε∞ in a finite field, with that spectrum's dispersion.", "check_against_measurements": {"summary": "Against measurements on dense films and bulk glasses of oxides and oxynitrides, this method's mean error, and its root-mean-square error in a change, were: density 1% low and 5% (45 cases); Young's modulus 18% low and 21% (29 cases); index 1% high and 3% (34 cases); dielectric constant κ 3% low and 37% (76 cases); Tauc gap 13% low and 23% (31 cases, and 1 with no value). Over amorphous materials of all sorts, they were 1% high and 2% for 50 bond lengths, and 1% high and 13% for 53 coordination numbers. No formation energy or thermal conductivity was compared.", "properties": {"density": {"bar": "met", "least_change_taken_as_resolved": "12%"}, "Young's modulus": {"bar": "missed, with an error in a change of 21% (23% among films), against a bar of 11% and 64% for predicting no change", "least_change_taken_as_resolved": "26%"}, "refractive index": {"bar": "missed, with an error in a change of 4.1% among films, against a bar of 3.5% and 19% for predicting no change", "least_change_taken_as_resolved": "7%"}, "dielectric constant κ": {"bar": "missed, with an error in a change of 37% (45% among films), against a bar of 15% and 90% for predicting no change", "least_change_taken_as_resolved": "57%"}, "Tauc gap": {"bar": "missed, with an error in a change of 23%, against a bar of 9% and 39% for predicting no change", "least_change_taken_as_resolved": "26%"}, "mean bond length": {"bar": "missed, with an error in a change of 2.7% among films, against a bar of 2% and 22% for predicting no change", "least_change_taken_as_resolved": "4%"}, "mean coordination number": {"bar": "missed, with an error in a change of 13% (15% among films), against a bar of 10% and 69% for predicting no change", "least_change_taken_as_resolved": "17%"}}}, "known_limit": "In the comparison with measurements, five of nine films with much La or Zr had a calculated κ of 1.6 to 1.8 times the measured one, though two of LaLuO₃ had a third too little. So a rise in κ that comes from adding either may not be real.", "atoms_in_the_cell": {"Hf": 9, "La": 13, "Nb": 11, "O": 65}, "density_g_per_cm3": 6.527, "youngs_modulus_gpa": 92.744, "mean_coordination": 6.636, "mean_bond_length_angstrom": 2.265, "formation_energy_ev_per_atom": -3.49, "static_dielectric_constant": 22.927, "refractive_index": 2.102, "tauc_gap_ev": 4.648, "bulk_modulus_gpa": 85.362, "shear_modulus_gpa": 35.159, "electronic_dielectric_constant": 4.261, "hse06_gap_between_levels_at_gamma_ev": 4.606, "failures": [], "structure_from_the_learned_potential": {"cubic_cell_side_angstrom": 11.203, "positions_angstrom": {"Hf": [[2.325, 2.262, 10.235], [4.872, 3.337, 1.756], [7.444, 0.776, 2.208], [5.321, 3.787, 8.8], [10.877, 4.517, 9.659], [5.814, 6.029, 11.132], [7.586, 3.121, 10.95], [10.991, 7.883, 10.269], [2.728, 5.8, 11.007]], "La": [[7.992, 6.051, 7.852], [10.727, 4.128, 5.848], [0.473, 0.087, 7.468], [2.436, 5.608, 3.721], [11.012, 2.458, 2.427], [10.617, 0.025, 11.001], [8.39, 8.334, 1.996], [10.636, 7.931, 5.559], [2.379, 6.236, 7.406], [6.679, 2.77, 5.45], [7.079, 9.736, 5.671], [4.79, 8.875, 1.888], [5.404, 0.626, 9.95]], "Nb": [[8.468, 9.677, 8.965], [4.969, 8.578, 9.429], [9.819, 11.053, 4.258], [1.205, 8.861, 2.49], [3.115, 2.165, 4.884], [10.849, 5.812, 1.859], [2.927, 0.836, 1.635], [8.693, 2.052, 7.922], [3.36, 9.822, 6.798], [5.763, 6.498, 5.054], [7.958, 4.267, 2.843]], "O": [[10.736, 1.425, 4.482], [6.731, 4.559, 1.2], [1.727, 8.836, 6.742], [6.583, 4.998, 4.158], [10.047, 10.432, 6.019], [8.945, 5.862, 2.667], [4.234, 5.305, 1.228], [1.508, 6.182, 1.385], [10.053, 7.108, 0.719], [8.748, 3.003, 1.538], [4.044, 10.341, 8.5], [8.869, 3.441, 4.19], [7.47, 1.109, 0.206], [0.017, 7.459, 3.141], [8.413, 3.684, 7.026], [2.155, 1.406, 3.381], [10.738, 4.429, 0.627], [3.894, 3.495, 3.669], [10.418, 2.018, 7.214], [3.968, 6.255, 5.409], [6.772, 10.149, 2.234], [0.997, 1.236, 0.917], [9.334, 3.152, 9.721], [4.715, 1.691, 5.664], [7.648, 0.981, 6.831], [4.211, 5.237, 9.649], [1.47, 6.904, 9.802], [6.551, 2.598, 2.921], [5.762, 4.527, 7.042], [7.969, 0.477, 4.271], [5.183, 9.758, 10.924], [6.885, 2.367, 9.001], [0.787, 1.327, 9.447], [9.968, 6.284, 9.418], [6.654, 7.378, 6.395], [0.247, 4.591, 3.315], [2.534, 0.252, 6.219], [6.633, 9.881, 8.648], [0.492, 4.652, 7.904], [2.74, 7.93, 3.073], [2.695, 10.193, 1.958], [2.995, 2.852, 1.04], [0.336, 10.019, 3.649], [0.495, 9.105, 0.707], [1.123, 6.17, 5.558], [6.926, 4.825, 9.832], [3.973, 7.928, 7.944], [10.977, 9.554, 9.191], [8.825, 8.52, 7.582], [3.796, 2.436, 8.878], [9.503, 6.105, 6.115], [6.385, 7.355, 9.506], [9.141, 0.244, 8.992], [1.644, 4.203, 10.306], [2.069, 3.374, 5.726], [6.517, 7.382, 1.139], [4.754, 1.094, 1.959], [5.99, 7.812, 3.822], [8.847, 9.074, 4.19], [8.876, 9.125, 10.688], [9.481, 0.227, 2.15], [3.227, 0.586, 10.923], [5.465, 2.895, 11.031], [4.097, 7.467, 10.886], [4.733, 9.612, 5.606]]}}, "structure_relaxed_by_dft": {"cubic_cell_side_angstrom": 11.167, "positions_angstrom": {"Hf": [[2.313, 2.256, 10.207], [4.854, 3.34, 1.766], [7.394, 0.764, 2.206], [5.309, 3.789, 8.766], [10.854, 4.483, 9.649], [5.802, 6.023, 11.094], [7.567, 3.112, 10.921], [10.948, 7.867, 10.229], [2.723, 5.819, 10.972]], "La": [[7.993, 6.034, 7.847], [10.702, 4.109, 5.817], [0.463, 0.094, 7.434], [2.458, 5.549, 3.702], [10.985, 2.451, 2.429], [10.553, 0.044, 10.972], [8.396, 8.322, 1.98], [10.623, 7.912, 5.551], [2.379, 6.17, 7.384], [6.664, 2.754, 5.417], [7.047, 9.696, 5.654], [4.779, 8.826, 1.91], [5.394, 0.637, 9.918]], "Nb": [[8.46, 9.645, 8.929], [4.964, 8.57, 9.388], [9.779, 11.017, 4.242], [1.204, 8.838, 2.477], [3.084, 2.103, 4.918], [10.823, 5.806, 1.866], [2.937, 0.828, 1.621], [8.657, 2.042, 7.899], [3.341, 9.79, 6.769], [5.747, 6.443, 5.091], [7.929, 4.255, 2.838]], "O": [[10.726, 1.407, 4.479], [6.713, 4.554, 1.197], [1.67, 8.863, 6.716], [6.567, 4.962, 4.148], [9.974, 10.413, 6.015], [8.926, 5.837, 2.652], [4.213, 5.293, 1.237], [1.511, 6.199, 1.392], [10.022, 7.057, 0.69], [8.732, 2.986, 1.528], [4.039, 10.333, 8.455], [8.869, 3.413, 4.163], [7.45, 1.096, 0.2], [11.143, 7.451, 3.115], [8.37, 3.679, 7.008], [2.168, 1.366, 3.376], [10.728, 4.406, 0.633], [3.882, 3.451, 3.658], [10.379, 2.017, 7.175], [3.942, 6.218, 5.411], [6.743, 10.097, 2.264], [1.003, 1.251, 0.891], [9.312, 3.126, 9.7], [4.715, 1.671, 5.656], [7.605, 0.974, 6.809], [4.2, 5.233, 9.62], [1.471, 6.909, 9.76], [6.529, 2.587, 2.899], [5.736, 4.546, 6.997], [7.936, 0.512, 4.256], [5.171, 9.726, 10.886], [6.862, 2.372, 8.965], [0.764, 1.356, 9.402], [9.938, 6.248, 9.393], [6.623, 7.367, 6.417], [0.262, 4.568, 3.309], [2.522, 0.287, 6.183], [6.615, 9.844, 8.59], [0.493, 4.631, 7.89], [2.722, 7.899, 3.09], [2.674, 10.138, 1.897], [2.991, 2.829, 1.053], [0.348, 9.993, 3.649], [0.444, 9.087, 0.701], [1.122, 6.145, 5.537], [6.91, 4.814, 9.799], [3.929, 7.929, 7.908], [10.895, 9.534, 9.134], [8.81, 8.484, 7.547], [3.79, 2.445, 8.854], [9.481, 6.088, 6.092], [6.372, 7.335, 9.474], [9.105, 0.268, 8.964], [1.661, 4.205, 10.279], [2.069, 3.373, 5.717], [6.514, 7.37, 1.141], [4.774, 1.047, 1.932], [5.957, 7.748, 3.841], [8.826, 9.061, 4.173], [8.846, 9.091, 10.66], [9.44, 0.195, 2.138], [3.223, 0.58, 10.87], [5.449, 2.892, 10.999], [4.088, 7.454, 10.861], [4.694, 9.588, 5.557]]}}, "run_times": ["melt and quench on the learned potential PET-MAD-S 1.6 (with VASP's single points, to correct its pressure), 6 runs (98 to 101 atoms): 4,724 to 7,568 s each on 4 vCPUs (AMD EPYC, Intel Xeon).", "r²SCAN+rVV10 relaxation in VASP, 6 runs (98 to 101 atoms): 354 to 3,062 s each on 16 vCPUs (AMD EPYC, Intel Xeon).", "r²SCAN response to a field in VASP, 4 runs (98 to 101 atoms): 3,408 to 4,770 s each on 16 vCPUs (AMD EPYC).", "r²SCAN+rVV10 force constants in VASP, 4 runs (98 to 101 atoms): 729 to 1,323 s each on 16 vCPUs (AMD EPYC, Intel Xeon).", "r²SCAN+rVV10 elastic constants in VASP, 6 runs (98 to 101 atoms): 1,175 to 3,932 s each on 16 vCPUs (AMD EPYC, Intel Xeon).", "HSE06 levels in VASP, 4 runs (98 to 101 atoms): 340 to 676 s each on 16 vCPUs (AMD EPYC, Intel Xeon).", "r²SCAN optical spectrum in VASP, 4 runs (98 to 101 atoms): 776 to 1,699 s each on 16 vCPUs (AMD EPYC, Intel Xeon)."]}